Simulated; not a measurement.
{"formula": "NiCu", "space_group": "P4/nmm", "property": "plasma frequency and Fermi velocity", "method": {"name": "r²SCAN", "program": "The DFT code and BoltzTraP2 26.3.1", "known_error": "In our tests on 28 metals, its plasma frequencies missed the measured ones by 13% in the median and were mostly too high, most of all in the magnets Fe and FeSn, at 1.7 and 2.6 times the measured."}, "notes": ["BoltzTraP2 interpolated the bands from 420 irreducible k-points. The sums over the Fermi surface are at 300 K, without spin–orbit coupling. The plasma frequency is Drude's, unscreened. All electrons are taken to have one mean free path λ, which isn't calculated. Correlations that make electrons heavier are left out.", "These are the figures of the magnetic order that is given, and can change much with that order.", "The remaining notes are on the crystal's structure and ground state.", "r²SCAN can give a metal moments that are too large, or that the real one lacks, and can choose the wrong order."], "caution": "The crystal's structure or ground state is in some doubt; see the notes after the results.", "structure": {"origin_choice": 2, "cell": {"a": 2.489, "c": 7.073}, "sites": [["Ni", "2c", 0.25, 0.25, 0.1176], ["Cu", "2c", 0.25, 0.25, 0.629]], "relaxed_in": "r²SCAN", "starting_structure": "a calculated one from the Alexandria database"}, "values": {"plasma_frequency_eV": 6.39, "rms_fermi_velocity_1e5_m_per_s": 5.3, "resistivity_times_mean_free_path_1e-16_ohm_m2": 7.96, "lowest_plasma_frequency_eV": 6.24, "highest_plasma_frequency_eV": 6.46, "resistivity_times_mean_free_path_along_best_axis_1e-16_ohm_m2": 7.48, "resistivity_times_mean_free_path_along_worst_axis_1e-16_ohm_m2": 9.13, "spin_polarisation_of_current_percent": 54}, "ground_state": {"method": "r²SCAN", "program": "dft", "energy_above_hull_meV_per_atom": 30, "magnetic_order": "ferromagnetic", "kind_of_order_is_decided_in_this_method": false}, "notes_on_the_results": {"notes": ["The plasma frequency is 6.46 eV in the ab plane and 6.24 along c, with a root mean square of 6.39.", "The resistivity times λ is 7.48 × 10⁻¹⁶ Ω m² in the ab plane and 9.13 along c, with a harmonic mean of 7.96.", "The mean plasma frequency is 5.61 eV for the majority spin and 3.06 eV for the minority spin, which add in squares. In these sums the two spins have 0.15 and 0.46 states per eV and atom, with root-mean-square velocities of 9.35 and 2.93 × 10⁵ m/s. With one relaxation time, the current's spin polarisation is 54%, in favour of the majority spin.", "The remaining notes are on the crystal's structure and ground state.", "The magnetic order is undecided, since the lowest states are too close to rank with confidence."]}, "run_times": {"this_property": ["r²SCAN single point with band energies (4 atoms, 4,704 k-points, bands at 168 k-points, spin-polarised): 26 s on 4 vCPUs (AMD EPYC).", "r²SCAN single point with band energies, 2 runs (4 atoms, 4,704 k-points, spin-polarised): 12 s (bands at 420 k-points) and 12 s (bands at 320 k-points) on 16 vCPUs (AMD EPYC).", "BoltzTraP2, band interpolation and Boltzmann transport, 2 runs (4 atoms, 14 bands): 22 s (168 irreducible k-points) and 24 s (420 irreducible k-points) on 4 vCPUs (Intel Xeon).", "Together these used 11 vCPU-minutes."]}}